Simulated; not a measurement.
{"formula": "Hg2ZnS3", "space_group": "P3m1", "property": "surface energy and band edges", "of": {"face": "(0 1 -1 4)", "terminations": ["HgS, with HgZnS at 0.15 Å beneath it as cut", "S, with HgZnS at 0.15 Å beneath it as cut"]}, "method": {"name": "r²SCAN on a slab", "program": "dft"}, "notes": ["The cut breaks 5.7 Hg–S (2.52 to 2.55 Å) and 2.9 Zn–S (2.32 to 2.43 Å) bonds per nm², for the two new faces together.", "The slab's two sides differ, so its energy and stress are their means, and any pair of numbers is in the order of the terminations.", "The slab is bare and stoichiometric. A learned potential (PET-OMat) chose its cut.", "The values leave out spin–orbit coupling."], "caution": "Some of these results are doubtful; see the notes after them.", "structure": {"cell": {"a": 4.041, "c": 10.07}, "sites": [["Hg", "1a", 0, 0, 0], ["Hg", "1b", "1/3", "2/3", 0.3522], ["Zn", "1c", "2/3", "1/3", 0.67], ["S", "1a", 0, 0, 0.2503], ["S", "1b", "1/3", "2/3", 0.6041], ["S", "1c", "2/3", "1/3", 0.9]], "relaxed_in": "r²SCAN", "starting_structure": "a calculated one from the Alexandria database", "slab": {"atoms": 48, "thickness_A": 16.3, "surface_cell": {"a": 4.04, "b": 17.25, "gamma": 90.0}}}, "values": {"mean_surface_energy_J_per_m2": null, "ionisation_energy_eV": null, "electron_affinity_eV": null}, "ground_state": {"method": "r²SCAN", "program": "dft", "energy_above_hull_meV_per_atom": 55, "magnetic_order": "none"}, "notes_on_the_results": {"notes": ["As cut, the slab seems to have an electric field inside, from a polar cut or from charge that passes between its sides, and it wasn't relaxed. Another termination of this face needn't have one. Such a field tilts a slab's levels, and makes its energy depend on its thickness. So its figures are unreliable, and none is given as a value.", "The remaining notes are on the crystal's structure and ground state.", "In r²SCAN, a gap as narrow as this crystal's is often half the real one, or less."], "on_the_method": {"known_error": "None applies, since it gives no value."}}, "run_times": {"this_property": ["The learned potential PET-OMat, first guess at the structure, which DFT may not use (6 atoms): 10 s on 4 vCPUs (AMD EPYC).", "The learned potential PET-OMat, screening and relaxations of candidate slabs, 5 runs (at most 128 atoms): from 56 s (1 face) to 5.0 min (14 faces) on 16 vCPUs, summing to 9.9 min.", "r²SCAN relaxation in a fixed cell, 2 runs (12 k-points, cell with vacuum, 6 steps): 39 s (36 atoms) and 67 s (54 atoms) on 16 vCPUs (AMD EPYC).", "r²SCAN single point, 21 runs: from 27 s (36 atoms, 21 k-points, cell with vacuum) to 5.5 min (108 atoms, 20 k-points, cell with vacuum) on 16 vCPUs (AMD EPYC), summing to 32 min.", "r²SCAN single point, 9 runs: from 15 s (6 atoms, 238 k-points) to 71 s (6 atoms, 1,596 k-points) on 4 vCPUs, summing to 4.5 min.", "r²SCAN single point with band energies (54 atoms, 15 k-points, bands at 17 k-points, cell with vacuum): 1.7 min on 16 vCPUs (AMD EPYC).", "r²SCAN single point with band energies (6 atoms, 144 k-points, bands at 1 k-point): 5 s on 4 vCPUs (AMD EPYC).", "HSE06 single point with band energies (6 atoms, 144 k-points, bands at 1 k-point): 17 s on 16 vCPUs (AMD EPYC).", "HSE06 single point (36 atoms, 6 k-points, cell with vacuum): 88 s on 16 vCPUs (AMD EPYC).", "Together these used 13 vCPU-hours.", "These runs were for 9 cuts of its faces together."]}}